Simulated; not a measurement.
{"material": "Al0.75Sc0.25N with Zn on 8.33% of the cation sites and Zr on 8.33% of the cation sites, stress-free", "series": ["Wurtzites with 4 Zn on cation sites and 4 Zr on cation sites, in a cell of 48 formula units, stress-free: the host changes", "Al0.75Sc0.25N with 4 X on cation sites and 4 Zr on cation sites, in a cell of 48 formula units, stress-free: the element X changes", "Al0.75Sc0.25N with 4 Zn on cation sites and 4 X on cation sites, in a cell of 48 formula units, stress-free: the element X changes", "Al0.75Sc0.25N with n Zn on cation sites and n Zr on cation sites, in a cell of 48 formula units, stress-free: the number n changes"], "method": "Plane-wave PAW DFT in our DFT code, with static nuclei, in a neutral periodic cell of 48 formula units, Al28Sc12Zr4Zn4N48. Structures were searched with the learned potential PET-MAD, which also proposed the steps, and relaxed on r²SCAN+rVV10's forces at the k-point (¼, ¼, ¼). Values in r²SCAN, PBEsol and LDA are each relaxed again in that functional, on its own lattice, and HSE06's are single points on the r²SCAN+rVV10 structures. Energies, gaps and charges are taken on four k-points that include Γ, after a search for lower electronic states, which also tries spin in the main method, and in the others if the gap is narrow. A gap is between the last filled and the first empty level there, a defect's included. The smooth cutoff is centred at 570 eV, or 510 eV in HSE06. The cell's size and c/a are free, and it keeps its hexagonal or cubic shape. The cations are in one fixed quasi-random arrangement. Coordinations are Hoppe's effective ones, with their weighted bond lengths. The layered structure is the wurtzite's own cell, relaxed with each column's mean buckling held at zero, so it needn't be a minimum. Rock salt and zinc blende have a quasi-random arrangement of their own. Two cells' levels are lined up by the mean electrostatic potential at their N atoms. There is no vibrational, surface or interface energy.", "known_errors": ["The checks against measurements give mean differences, for r²SCAN+rVV10 unless another method is named. Our marks were set beforehand. A value's is in brackets, and changes between compositions or stresses have to be within 50% of their size, with 80% going the right way.", "The lattice constant a, against AlScN and GaScN films: 0.8% off on 13 values (mark 1%); the changes are 31% off; 9 of 9 go the right way. This met our marks.", "The ratio c/a, against AlScN, AlBN, GaScN and ZnMgO films: 0.9% off on 20 values (mark 1.5%); the changes are 33% off; 12 of 12 go the right way. This met our marks.", "The HSE06 gap, against AlScN, AlBN, AlYN and ZnMgO films: 12% off on 13 values (mark 10%); the changes are 39% off; 7 of 8 go the right way. This missed our marks.", "The dopant's share past which rock salt is lower than wurtzite, against where it first appears in films: 33% off on 4 values (mark 25%). This missed our marks. It's 49% against 35 to 40% in AlScN, 37% against 58% in ZnMgO, and 19% against 30% in AlCrN.", "Other dopants weren't checked, nor the effects of vacancies or strain.", "VASP's r²SCAN+rVV10 differs by 1% on 7 energies (of 339 meV per formula unit on average).", "In undoped crystals, on 33 energies (of 350 meV per formula unit on average), the differences from the RPA are 3% for r²SCAN+rVV10, 5% for r²SCAN, 9% for PBEsol, 6% for LDA and 4% for HSE06.", "A doped cell's stress-free phases are searched twice, the second time harder. So a lower form may remain.", "Another quasi-random arrangement of the dopants changed 36 energies between phases by 5% on average, and 27 meV per formula unit at most."], "energy_over_the_wurtzite_phase_meV_per_formula_unit": {"layered hexagonal (held flat)": {"r²SCAN+rVV10": 79.6, "r²SCAN": 89.7, "PBEsol": 47.0, "LDA": 40.2, "HSE06": 75.9, "methods_agree_on_the_sign": "yes"}, "rock salt": {"r²SCAN+rVV10": 109.5, "r²SCAN": 156.2, "PBEsol": 39.8, "LDA": 19.3, "HSE06": 120.6, "methods_agree_on_the_sign": "yes"}, "zinc blende": {"r²SCAN+rVV10": 103.4, "r²SCAN": 102.3, "PBEsol": 96.0, "LDA": 99.3, "HSE06": 110.0, "methods_agree_on_the_sign": "yes"}}, "lowest_of_these": {"r²SCAN+rVV10": "wurtzite", "r²SCAN": "wurtzite", "PBEsol": "wurtzite", "LDA": "wurtzite", "HSE06": "wurtzite"}, "changes": {"from": "AlN with Sc on 25% of the cation sites, stress-free", "the layered hexagonal (held flat) phase's energy over the wurtzite phase's, in meV per formula unit": {"r²SCAN+rVV10": -32.0, "r²SCAN": -32.6, "PBEsol": -27.8, "LDA": -26.2, "HSE06": -33.8, "methods_agree_on_the_sign": "yes"}, "the rock salt phase's energy over the wurtzite phase's, in meV per formula unit": {"r²SCAN+rVV10": -48.2, "r²SCAN": -46.2, "PBEsol": -34.7, "LDA": -34.1, "HSE06": -39.7, "methods_agree_on_the_sign": "yes"}, "the zinc blende phase's energy over the wurtzite phase's, in meV per formula unit": {"r²SCAN+rVV10": 3.6, "r²SCAN": 3.4, "PBEsol": 2.6, "LDA": 2.8, "HSE06": 6.3, "methods_agree_on_the_sign": "yes"}, "the wurtzite phase's gap, in eV": {"r²SCAN+rVV10": -1.59, "r²SCAN": -1.6, "PBEsol": -1.4, "LDA": -1.41, "HSE06": -1.65, "methods_agree_on_the_sign": "yes"}, "the wurtzite phase's last filled and first empty levels, in eV": {"HSE06": [0.86, -0.78]}}, "phases": {"wurtzite": {"search": "PET-MAD relaxed 51 starts, of which 51 kept this phase, and r²SCAN+rVV10 refined 2.", "r²SCAN+rVV10": {"a_A": 3.287, "c_A": 5.018, "c_over_a": 1.527, "mean_u": 0.3956, "least_and_most_buckling_of_a_column_A": [0.34, 0.65], "volume_per_cation_site_A3": 23.48, "by_element": {"Al": {"coordination": 3.9, "bond_A": 1.903, "bader_charge_e": 2.49}, "Zr": {"coordination": 4.0, "bond_A": 2.059, "bader_charge_e": 2.29}, "Sc": {"coordination": 4.0, "bond_A": 2.084, "bader_charge_e": 1.89}, "Zn": {"coordination": 3.9, "bond_A": 2.051, "bader_charge_e": 1.09}, "N": {"coordination": 3.8, "bond_A": 1.955, "bader_charge_e": -2.21}}}, "r²SCAN": {"a_A": 3.29, "c_A": 5.037}, "PBEsol": {"a_A": 3.293, "c_A": 4.993}, "LDA": {"a_A": 3.27, "c_A": 4.938}, "gap_eV": {"r²SCAN+rVV10": 2.34, "r²SCAN": 2.37, "PBEsol": 2.03, "LDA": 1.99, "HSE06": 3.16}}, "layered hexagonal (held flat)": {"r²SCAN+rVV10": {"a_A": 3.446, "c_A": 4.354, "c_over_a": 1.263, "mean_u": 0.5, "least_and_most_buckling_of_a_column_A": [0.0, 0.0], "volume_per_cation_site_A3": 22.39, "by_element": {"Al": {"coordination": 4.4, "bond_A": 1.968, "bader_charge_e": 2.51}, "Zr": {"coordination": 4.7, "bond_A": 2.097, "bader_charge_e": 2.32}, "Sc": {"coordination": 4.8, "bond_A": 2.116, "bader_charge_e": 1.89}, "Zn": {"coordination": 4.5, "bond_A": 2.11, "bader_charge_e": 1.11}, "N": {"coordination": 4.4, "bond_A": 2.02, "bader_charge_e": -2.22}}}, "r²SCAN": {"a_A": 3.451, "c_A": 4.362}, "PBEsol": {"a_A": 3.45, "c_A": 4.34}, "LDA": {"a_A": 3.423, "c_A": 4.3}, "gap_eV": {"r²SCAN+rVV10": 1.54, "r²SCAN": 1.58, "PBEsol": 1.16, "LDA": 1.06, "HSE06": 2.41}, "last_filled_and_first_empty_levels'_shifts_from_the_wurtzite_phase_eV": {"HSE06": [0.63, -0.12]}}, "rock salt": {"search": "PET-MAD relaxed 51 starts, of which 51 kept this phase, and r²SCAN+rVV10 refined 2.", "r²SCAN+rVV10": {"a_A": 4.251, "volume_per_cation_site_A3": 19.2, "by_element": {"Al": {"coordination": 5.8, "bond_A": 2.07, "bader_charge_e": 2.52}, "Sc": {"coordination": 5.8, "bond_A": 2.173, "bader_charge_e": 1.89}, "Zn": {"coordination": 5.7, "bond_A": 2.191, "bader_charge_e": 1.13}, "Zr": {"coordination": 5.9, "bond_A": 2.168, "bader_charge_e": 2.36}, "N": {"coordination": 5.7, "bond_A": 2.108, "bader_charge_e": -2.23}}}, "r²SCAN": {"a_A": 4.257}, "PBEsol": {"a_A": 4.248}, "LDA": {"a_A": 4.213}, "gap_eV": {"r²SCAN+rVV10": 0.81, "r²SCAN": 0.85, "PBEsol": 0.46, "LDA": 0.37, "HSE06": 1.65}, "last_filled_and_first_empty_levels'_shifts_from_the_wurtzite_phase_eV": {"HSE06": [0.98, -0.53]}}, "zinc blende": {"search": "PET-MAD relaxed 51 starts, of which 51 kept this phase, and r²SCAN+rVV10 refined 2.", "r²SCAN+rVV10": {"a_A": 4.558, "volume_per_cation_site_A3": 23.67, "by_element": {"Al": {"coordination": 4.0, "bond_A": 1.911, "bader_charge_e": 2.48}, "Sc": {"coordination": 4.0, "bond_A": 2.07, "bader_charge_e": 1.87}, "Zn": {"coordination": 3.9, "bond_A": 2.044, "bader_charge_e": 1.05}, "Zr": {"coordination": 3.9, "bond_A": 2.059, "bader_charge_e": 2.25}, "N": {"coordination": 3.8, "bond_A": 1.96, "bader_charge_e": -2.19}}}, "r²SCAN": {"a_A": 4.565}, "PBEsol": {"a_A": 4.558}, "LDA": {"a_A": 4.52}, "gap_eV": {"r²SCAN+rVV10": 2.33, "r²SCAN": 2.37, "PBEsol": 1.92, "LDA": 1.91, "HSE06": 3.02}, "last_filled_and_first_empty_levels'_shifts_from_the_wurtzite_phase_eV": {"HSE06": [-0.01, -0.15]}}}, "r²SCAN+rVV10_structure_of_the_wurtzite_phase": {"cell_A": [[9.861, 0.0, 0.0], [0.0, 11.386, 0.0], [0.0, 0.0, 10.037]], "fractional_positions": {"Al": "0.0005 0.0008 0.0030; 0.1620 0.2477 0.0142; 0.9914 0.1575 0.2476; 0.1630 0.4172 0.2464; 0.9891 0.9942 0.5010; 0.9945 0.1565 0.7567; 0.9982 0.5020 0.0100; 0.1565 0.9215 0.2586; 0.9945 0.5083 0.4955; 0.1555 0.7553 0.5048; 0.9960 0.6751 0.7493; 0.1593 0.9206 0.7484; 0.3393 0.1683 0.2566; 0.5036 0.4073 0.2596; 0.5141 0.2469 0.5011; 0.3378 0.4988 0.0177; 0.5009 0.7511 0.0043; 0.5094 0.9210 0.2550; 0.5034 0.7543 0.4989; 0.5006 0.9195 0.7519; 0.8389 0.2434 0.0053; 0.6683 0.1599 0.2566; 0.8281 0.2419 0.4986; 0.6735 0.1569 0.7500; 0.8374 0.7520 0.0021; 0.8348 0.9198 0.2519; 0.6703 0.4965 0.4931; 0.8409 0.9201 0.7532", "Zr": "0.1558 0.2477 0.4813; 0.1644 0.4184 0.7569; 0.8363 0.4076 0.7479; 0.6736 0.6755 0.7411", "Sc": "0.1544 0.7525 0.9939; 0.3274 0.9979 0.0082; 0.5047 0.2530 0.0009; 0.3378 0.9902 0.4834; 0.3320 0.1600 0.7428; 0.5008 0.4130 0.7432; 0.3298 0.6784 0.2430; 0.3347 0.5063 0.4772; 0.3319 0.6759 0.7451; 0.6726 0.9951 0.9866; 0.8353 0.4111 0.2453; 0.6714 0.6719 0.2506", "Zn": "0.0003 0.6749 0.2560; 0.6737 0.9974 0.5052; 0.6635 0.5040 0.0062; 0.8377 0.7548 0.4938", "N": "0.0011 0.0022 0.1913; 0.1633 0.2462 0.2113; 0.9824 0.1561 0.4371; 0.1495 0.4222 0.4400; 0.9989 0.0025 0.6919; 0.1459 0.2461 0.6910; 0.0023 0.1668 0.9477; 0.1683 0.4161 0.9645; 0.0106 0.4991 0.1930; 0.1647 0.7704 0.1930; 0.0089 0.6633 0.4556; 0.1477 0.9147 0.4468; 0.9999 0.5130 0.6900; 0.1523 0.7595 0.7018; 0.9827 0.6539 0.9368; 0.1541 0.9269 0.9352; 0.3321 0.0040 0.2242; 0.5022 0.2455 0.2087; 0.3452 0.1765 0.4509; 0.5131 0.4082 0.4525; 0.3314 0.9864 0.6977; 0.5158 0.2371 0.6930; 0.3200 0.1742 0.9508; 0.4886 0.4242 0.9461; 0.3355 0.4860 0.2132; 0.5017 0.7667 0.1897; 0.3296 0.6873 0.4592; 0.5119 0.9066 0.4393; 0.3282 0.5008 0.6859; 0.5028 0.7651 0.6885; 0.3403 0.6592 0.9621; 0.4926 0.9058 0.9389; 0.6672 0.0024 0.1968; 0.8322 0.2330 0.1921; 0.6693 0.1725 0.4430; 0.8376 0.4119 0.4627; 0.6700 0.9949 0.7202; 0.8364 0.2315 0.6892; 0.6830 0.1740 0.9363; 0.8485 0.4063 0.9544; 0.6553 0.4927 0.2076; 0.8378 0.7646 0.1866; 0.6555 0.6583 0.4620; 0.8392 0.9206 0.4366; 0.6727 0.4981 0.6860; 0.8454 0.7627 0.7017; 0.6675 0.6797 0.9503; 0.8534 0.9113 0.9413"}}, "run_times": ["one phase's search with PET-MAD, and its r²SCAN+rVV10 relaxations in our DFT code, 6 runs (96 atoms): 138 to 235 s each on 8 vCPUs (AMD EPYC, AMD EPYC 9755, Intel Xeon).", "one route's r²SCAN+rVV10 relaxations and elastic bands in our DFT code, with starts and steps from PET-MAD (96 atoms): 593 s on 8 vCPUs (AMD EPYC 9755).", "r²SCAN+rVV10 single points in our DFT code, with a search for lower electronic states and Bader charges (96 atoms): 1,064 s on 8 vCPUs (AMD EPYC 9755).", "the phases, bands and saddle relaxed again in r²SCAN, in our DFT code, with steps from PET-MAD (96 atoms): 478 s on 8 vCPUs (AMD EPYC 9755).", "r²SCAN single points in our DFT code, with a search for lower electronic states (96 atoms): 350 s on 8 vCPUs (AMD EPYC 9755).", "the phases, bands and saddle relaxed again in PBEsol, in our DFT code, with steps from PET-MAD (96 atoms): 733 s on 8 vCPUs (AMD EPYC 9755).", "PBEsol single points in our DFT code, with a search for lower electronic states (96 atoms): 130 s on 8 vCPUs (AMD EPYC 9755).", "the phases, bands and saddle relaxed again in LDA, in our DFT code, with steps from PET-MAD (96 atoms): 504 s on 8 vCPUs (AMD EPYC 9755).", "LDA single points in our DFT code, with a search for lower electronic states (96 atoms): 127 s on 8 vCPUs (AMD EPYC 9755).", "HSE06 single points in our DFT code, with a search for lower electronic states (96 atoms): 65 s on one H100."]}